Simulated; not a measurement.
{"formula": "Ca3IrCu2", "space_group": "Pnma", "property": "Mössbauer parameters", "of": {"nucleus": "193Ir"}, "method": {"name": "r²SCAN", "program": "dft", "known_error": "These runs use's own PAW data, which differ from the ground state's."}, "notes": ["Spin–orbit coupling is left out, which can move the gradients at and beside Ir. In our tests it moved some heavy elements' by next to nothing, and Bi's in Bi₂Se₃ by over half."], "structure": {"cell": {"a": 11.582, "b": 4.212, "c": 11.747}, "sites": [["Ca", "4c", 0.0559, 0.25, 0.1251], ["Ca", "4c", 0.2167, 0.25, 0.7927], ["Ca", "4c", 0.3866, 0.25, 0.0491], ["Ir", "4c", 0.1261, 0.25, 0.3659], ["Cu", "4c", 0.2985, 0.25, 0.4853], ["Cu", "4c", 0.4724, 0.25, 0.8116]], "relaxed_in": "r²SCAN", "starting_structure": "a calculated one from the Alexandria database"}, "values": {"sites": {"Ir": {"isomer_shift_mm_per_s": 1.98, "quadrupole_splitting_mm_per_s": 1.78, "Vzz_1e21_V_per_m2": 11.4, "asymmetry": 0.26, "Vzz_axis": "at 89° to its shortest bond (to Cu)"}}}, "ground_state": {"method": "r²SCAN", "program": "dft", "energy_above_hull_meV_per_atom": 52, "magnetic_order": "none"}, "notes_on_the_results": {"notes": ["The parameters are for atoms at rest. Velocities are for the γ ray of 73 keV. The splitting has the sign of eQVzz, for the ground level's tabulated quadrupole moment Q of +751 mb (Stone, IAEA, INDC(NDS)-0833, 2021).", "By Löwdin's projections in the DFT code, Ir's d orbitals hold 8.42 electrons, and dxy + dx²−y² − (dxz + dyz)/2 − dz² is −0.11, with z along the axis of Vzz. These counts move charge from anions to cations, so they compare only between sites with like neighbours, and to about 0.03 electron. A positive imbalance makes Vzz more positive, but uneven p orbitals, which aren't counted, often outweigh it.", "The isomer shift is against Ir metal, from the density at the nucleus by a straight line that is fitted to the measured shifts of 7 sites. So few sites make the known error itself unsure, and five of them are complex ions, which we calculated in salts of our own choice."]}, "run_times": {"this_property": ["r²SCAN single point with electric field gradients (24 atoms, 320 k-points): 2.2 min on 16 vCPUs (Intel Xeon).", "r²SCAN single point with electric field gradients on a coarser k-mesh as a check (24 atoms, 144 k-points): 2.3 min on 4 vCPUs (Intel Xeon).", "r²SCAN single point (24 atoms, 144 k-points): 2.8 min on 16 vCPUs (Intel Xeon).", "Together these used 89 vCPU-minutes."]}}